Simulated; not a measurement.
{"material": "amorphous Ge₂₁P₉Se₇₀", "family": "selector and phase-change alloys", "design": {"base": "Se", "second": "Ge", "second_percent": 21, "third": "P", "third_percent": 9, "fourth": null, "fourth_percent": 0}, "nominal_atomic_percent": {"Ge": 21.0, "P": 9.0, "Se": 70.0}, "method": "One cell of this glass, which learned potentials quenched from the melt and DFT then relaxed. One cell's values scatter about the glass's. The melts were cooled under a load, which was chosen to bring six trial glasses near their measured densities. So fast a quench leaves more disorder than a real glass has, and the composition may really crystallise or unmix. VASP then calculated the cells in r²SCAN+rVV10 at one k-point, without spin. A learned potential proposes how the ions follow a strain or a field, and directions in which it slides are pinned. That can leave one cell's modulus a fifth too high. The moduli are Voigt's averages, an upper bound. Neighbours are counted within 0.4 Å of the sum of their covalent radii but not across four-membered rings, and their means are over the atoms. The mean bond length averages each kind of bond's median. The formation energy is from the elements' crystals and molecules, with no correction. The electrons' responses are plain r²SCAN's. The spectrum is of independent electrons on a finer mesh, with the empty bands raised by HSE06's shift. Tauc's line is fitted where α is 100,000 to 400,000 per cm. The index is at 1550 nm, from that spectrum alone. The index leaves out the defects' absorption, below the Tauc gap or under 0.25 eV in r²SCAN. A nearly gapless cell's index can be a fifth from the others'.", "check_against_measurements": {"summary": "Against measurements on chalcogenide films and glasses, this method's mean error, and its root-mean-square error in a change, were: density 3% low and 4% (32 cases, and 1 with no value); Young's modulus 14% low and 20% (32 cases); index 7% high and 11% (18 cases); dielectric constant κ 4% high and 24% (8 cases, and 2 with no value); Tauc gap 22% low and 29% (27 cases). Over amorphous materials of all sorts, they were 1% high and 2% for 50 bond lengths, and 1% high and 13% for 53 coordination numbers. Between like materials the Tauc gap did no better than predicting no change. There were too few cases to judge dielectric constant κ. No formation energy or thermal conductivity was compared.", "properties": {"density": {"bar": "met", "least_change_taken_as_resolved": "10%"}, "Young's modulus": {"bar": "missed, with an error in a change of 20%, against a bar of 13% and 44% for predicting no change", "least_change_taken_as_resolved": "22%"}, "refractive index": {"bar": "missed, with an error in a change of 11%, against a bar of 3.5% and 22% for predicting no change", "least_change_taken_as_resolved": "13%"}, "mean bond length": {"bar": "missed, with an error in a change of 2.7% among films, against a bar of 2% and 22% for predicting no change", "least_change_taken_as_resolved": "4%"}, "mean coordination number": {"bar": "missed, with an error in a change of 13% (15% among films), against a bar of 10% and 69% for predicting no change", "least_change_taken_as_resolved": "17%"}}, "failed": {"Tauc gap, between like materials": "an error in a change of 29%, against a bar of 9% and 24% for predicting no change"}}, "atoms_in_the_cell": {"Ge": 21, "P": 10, "Se": 71}, "density_g_per_cm3": 4.016, "youngs_modulus_gpa": 14.515, "mean_coordination": 2.51, "mean_bond_length_angstrom": 2.356, "formation_energy_ev_per_atom": -0.111, "static_dielectric_constant": 8.052, "refractive_index": 2.482, "tauc_gap_ev": 1.527, "bulk_modulus_gpa": 12.832, "shear_modulus_gpa": 5.534, "electronic_dielectric_constant": 6.217, "hse06_gap_between_levels_at_gamma_ev": 1.304, "failures": [], "structure_from_the_learned_potential": {"cubic_cell_side_angstrom": 14.515, "positions_angstrom": {"Ge": [[13.843, 4.726, 13.127], [10.927, 6.651, 0.389], [6.28, 0.272, 12.629], [4.62, 8.02, 2.056], [9.109, 8.247, 12.265], [2.155, 13.832, 6.775], [11.416, 11.512, 2.241], [3.545, 10.256, 0.183], [7.87, 13.154, 8.352], [10.687, 4.405, 3.268], [2.139, 12.759, 2.438], [13.881, 10.409, 3.751], [14.365, 4.777, 3.84], [14.459, 10.633, 11.032], [6.989, 3.802, 5.803], [2.55, 3.428, 12.493], [5.871, 5.915, 3.882], [6.458, 5.064, 9.132], [9.67, 7.301, 8.785], [12.509, 1.125, 9.886], [0.672, 8.312, 9.239]], "P": [[13.993, 1.223, 7.141], [0.805, 1.554, 4.147], [9.1, 10.158, 6.724], [13.463, 13.231, 12.261], [9.685, 14.384, 1.148], [0.743, 6.055, 6.824], [4.889, 13.047, 7.743], [3.279, 1.155, 0.285], [3.31, 6.435, 8.799], [9.146, 0.188, 13.531]], "Se": [[1.667, 11.022, 4.028], [7.676, 12.964, 13.149], [4.499, 13.227, 2.563], [2.717, 1.125, 5.357], [6.402, 6.515, 1.659], [7.629, 9.969, 11.645], [9.005, 3.212, 2.087], [4.637, 1.006, 2.13], [0.969, 12.746, 11.237], [5.644, 4.564, 11.322], [10.596, 3.786, 5.606], [8.821, 2.279, 5.651], [4.041, 14.289, 13.125], [2.87, 7.994, 0.45], [6.05, 11.75, 9.16], [10.644, 1.95, 0.965], [12.551, 4.43, 11.128], [12.251, 12.022, 4.431], [4.003, 3.274, 14.381], [10.924, 7.033, 6.803], [11.752, 1.199, 7.627], [11.061, 9.274, 5.988], [5.458, 7.003, 8.226], [2.621, 8.443, 7.9], [13.089, 9.968, 1.572], [0.581, 0.038, 2.396], [7.701, 6.021, 5.393], [13.76, 10.154, 8.81], [0.383, 7.073, 3.354], [12.799, 3.582, 2.519], [9.869, 12.09, 7.57], [9.145, 10.75, 2.099], [3.431, 14.403, 8.762], [8.845, 5.107, 9.16], [6.423, 0.996, 10.319], [1.742, 11.797, 0.297], [7.54, 1.833, 13.884], [5.38, 3.607, 4.083], [6.51, 14.116, 6.595], [7.964, 8.927, 8.163], [7.856, 6.343, 12.91], [11.418, 2.429, 11.539], [4.266, 10.834, 12.498], [5.442, 8.982, 11.716], [14.317, 6.15, 8.922], [3.903, 3.085, 10.577], [0.867, 1.737, 12.527], [10.301, 8.869, 14.222], [1.767, 3.456, 3.242], [2.686, 4.899, 7.163], [8.614, 0.274, 9.86], [8.231, 12.072, 3.833], [1.131, 8.672, 11.536], [13.791, 4.425, 6.11], [10.869, 8.088, 10.661], [5.841, 3.216, 7.8], [14.196, 2.691, 14.33], [4.073, 7.403, 4.281], [12.027, 13.422, 10.473], [14.393, 13.416, 7.064], [12.774, 11.065, 12.631], [13.966, 8.417, 5.099], [5.266, 10.302, 1.825], [1.481, 5.517, 12.464], [13.279, 6.597, 14.466], [10.484, 6.718, 2.75], [0.2, 1.781, 9.262], [7.4, 10.424, 5.256], [3.537, 11.887, 6.356], [9.793, 5.126, 13.451], [11.656, 13.315, 0.697]]}}, "structure_relaxed_by_dft": {"cubic_cell_side_angstrom": 14.544, "positions_angstrom": {"Ge": [[13.929, 4.749, 13.104], [11.068, 6.572, 0.451], [6.414, 0.108, 12.511], [4.434, 7.998, 2.167], [9.087, 8.009, 12.404], [2.114, 13.872, 6.799], [11.403, 11.422, 2.393], [3.47, 10.3, 0.293], [7.955, 13.41, 8.275], [10.85, 4.273, 3.269], [2.114, 12.742, 2.522], [13.878, 10.518, 4.07], [0.053, 4.832, 3.575], [14.431, 10.621, 11.156], [7.112, 3.895, 5.826], [2.563, 3.41, 12.435], [5.874, 5.896, 3.861], [6.415, 5.247, 9.096], [9.566, 7.605, 8.768], [12.636, 1.129, 9.906], [0.562, 8.391, 9.188]], "P": [[13.99, 1.199, 7.094], [0.829, 1.569, 4.089], [8.949, 10.311, 6.582], [13.545, 13.27, 12.357], [9.699, 14.203, 1.041], [0.743, 6.163, 6.605], [4.896, 13.26, 7.784], [3.342, 0.981, 0.108], [3.244, 6.563, 8.741], [9.317, 0.031, 13.429]], "Se": [[1.67, 11.033, 4.158], [7.888, 12.829, 12.788], [4.466, 13.231, 2.664], [2.675, 1.119, 5.356], [6.26, 6.565, 1.627], [7.303, 9.278, 11.48], [9.117, 2.993, 2.238], [4.569, 0.943, 2.041], [1.019, 12.695, 11.411], [5.649, 4.604, 11.285], [10.751, 3.931, 5.662], [8.984, 2.425, 5.868], [4.17, 14.132, 13.017], [2.654, 8.093, 0.591], [6.147, 12.052, 9.178], [10.65, 1.742, 0.95], [12.705, 4.476, 11.053], [12.234, 12.241, 4.476], [4.086, 3.098, 14.262], [10.808, 7.269, 6.772], [11.781, 1.184, 7.671], [11.425, 9.446, 6.075], [5.385, 7.201, 8.258], [2.541, 8.581, 7.887], [13.036, 9.744, 1.978], [0.561, 14.508, 2.424], [7.71, 6.134, 5.378], [13.728, 10.298, 8.918], [0.654, 6.907, 3.031], [12.925, 3.467, 2.445], [9.812, 12.282, 7.396], [9.105, 10.727, 2.255], [3.386, 0.026, 8.769], [8.783, 5.368, 9.119], [6.434, 1.12, 10.306], [1.718, 11.904, 0.347], [7.678, 1.613, 13.833], [5.621, 3.539, 4.015], [6.464, 14.354, 6.61], [7.917, 9.311, 8.312], [8.071, 5.97, 13.059], [11.541, 2.496, 11.501], [4.298, 10.652, 12.631], [5.216, 8.518, 12.289], [14.216, 6.269, 8.669], [3.843, 3.252, 10.44], [0.868, 1.723, 12.421], [10.299, 8.743, 14.331], [1.865, 3.301, 3.069], [2.687, 5.019, 7.091], [8.643, 0.567, 9.753], [8.103, 12.212, 3.785], [1.012, 8.587, 11.523], [13.992, 4.431, 5.893], [10.786, 8.182, 10.74], [5.831, 3.378, 7.766], [14.24, 2.669, 14.248], [3.952, 7.195, 4.346], [12.166, 13.447, 10.524], [14.401, 13.425, 7.162], [12.82, 11.14, 12.82], [13.831, 8.94, 5.799], [5.108, 10.294, 2.027], [1.577, 5.536, 12.547], [13.411, 6.53, 0.027], [10.528, 6.578, 2.777], [0.231, 1.891, 9.163], [7.104, 10.741, 5.322], [3.592, 11.987, 6.465], [10.07, 4.904, 13.61], [11.666, 13.101, 0.704]]}}, "run_times": ["melt and quench on a learned NEP in LAMMPS, and an anneal on PET-MAD-S 1.6, 6 runs (98 to 102 atoms): 1,120 to 1,250 s each on 4 vCPUs (AMD EPYC).", "r²SCAN+rVV10 relaxation in VASP, 6 runs (98 to 102 atoms): 399 to 2,463 s each on 16 vCPUs (AMD EPYC, Intel Xeon).", "r²SCAN response to a field in VASP, 4 runs (98 to 102 atoms): 1,051 to 2,806 s each on 16 vCPUs (AMD EPYC, Intel Xeon).", "r²SCAN+rVV10 force constants in VASP, 4 runs (98 to 102 atoms): 510 to 868 s each on 16 vCPUs (AMD EPYC, Intel Xeon).", "r²SCAN+rVV10 elastic constants in VASP, 6 runs (98 to 102 atoms): 704 to 1,422 s each on 16 vCPUs (AMD EPYC, Intel Xeon).", "HSE06 levels in VASP, 4 runs (98 to 102 atoms): 136 to 233 s each on 16 vCPUs (AMD EPYC, Intel Xeon).", "r²SCAN optical spectrum in VASP, 4 runs (98 to 102 atoms): 357 to 824 s each on 16 vCPUs (AMD EPYC, Intel Xeon)."]}